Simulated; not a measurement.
{"formula": "CrNi15Zn4", "space_group": "P4/mmm", "property": "electric field gradients and quadrupole couplings", "method": {"name": "r²SCAN", "program": "our DFT code", "known_error": "In our tests on 74 crystals, none a known magnet or with a U, 83 quadrupole couplings lay typically 10% from the measured ones, but small ones can be far off, and in four salts with nearly degenerate d orbitals Fe's Mössbauer splittings were mostly 1.6 to 3 times too large."}, "notes": ["The gradients are for atoms at rest. Vzz is the tensor's principal value of largest size. A coupling is the size of eQVzz/h, for the isotope's tabulated quadrupole moment Q (Stone, IAEA, INDC(NDS)-0833, 2021). A site's number counts its element's sites in the structure's order.", "The gradients are those of the magnetic state, whose order, uneven filling of the orbitals or slight distortion can give a site a gradient or an asymmetry that the structure's symmetry forbids. Where it makes a site's atoms differ, the largest is given. An NQR line leaves out the hyperfine field of that order, which would split it.", "The remaining notes are on the crystal's structure and ground state.", "r²SCAN puts the magnetic metals Cr, Fe and Co too low in energy beside many of their compounds, so one that has been made can seem unstable, most of all where that element is among its competing phases.", "r²SCAN can give a metal moments that are too large, or that the real one lacks, and can choose the wrong order."], "caution": "Some of these results are doubtful; see the notes after them.", "values": {"sites": {"Cr": {"Vzz_1e21_V_per_m2": 0.43, "asymmetry": 0.0, "isotope": "53Cr", "quadrupole_coupling_size_MHz": 1.57, "highest_NQR_line_MHz": 0.783}, "Ni1": {"Vzz_1e21_V_per_m2": -3.33, "asymmetry": 0.0, "isotope": "61Ni", "quadrupole_coupling_size_MHz": 13.0, "highest_NQR_line_MHz": 6.52}, "Ni2": {"Vzz_1e21_V_per_m2": -0.82, "asymmetry": 0.07, "isotope": "61Ni", "quadrupole_coupling_size_MHz": 3.2, "highest_NQR_line_MHz": 1.6}, "Ni3": {"Vzz_1e21_V_per_m2": 0.72, "asymmetry": 0.0, "isotope": "61Ni", "quadrupole_coupling_size_MHz": 2.83, "highest_NQR_line_MHz": 1.41}, "Ni4": {"Vzz_1e21_V_per_m2": -0.5, "asymmetry": 0.0, "isotope": "61Ni", "quadrupole_coupling_size_MHz": 1.97, "highest_NQR_line_MHz": 0.987}, "Ni5": {"Vzz_1e21_V_per_m2": -1.66, "asymmetry": 0.65, "isotope": "61Ni", "quadrupole_coupling_size_MHz": 6.51, "highest_NQR_line_MHz": 3.48}, "Ni6": {"Vzz_1e21_V_per_m2": -0.15, "asymmetry": 0.97, "isotope": "61Ni", "quadrupole_coupling_size_MHz": 0.594, "highest_NQR_line_MHz": 0.34}, "Zn1": {"Vzz_1e21_V_per_m2": 0.16, "asymmetry": 0.0, "Vzz_axis": "along c", "isotope": "67Zn", "quadrupole_coupling_size_MHz": 0.479, "highest_NQR_line_MHz": 0.144}, "Zn2": {"Vzz_1e21_V_per_m2": 0.0}}}, "structure": {"cell": {"a": 3.527, "c": 17.667}, "sites": [["Cr", "1a", 0, 0, 0], ["Ni", "1c", 0.5, 0.5, 0], ["Ni", "2e", 0, 0.5, 0.5], ["Ni", "2h", 0.5, 0.5, 0.1993], ["Ni", "2h", 0.5, 0.5, 0.3998], ["Ni", "4i", 0, 0.5, 0.0988], ["Ni", "4i", 0, 0.5, 0.2995], ["Zn", "2g", 0, 0, 0.2002], ["Zn", "2g", 0, 0, 0.3999]], "relaxed_in": "r²SCAN", "starting_structure": "a calculated one from the Alexandria database"}, "ground_state": {"method": "r²SCAN", "program": "our DFT code", "energy_above_hull_meV_per_atom": 13, "magnetic_order": "ferrimagnetic"}, "notes_on_the_results": {"notes": ["At Zn2, Vzz is under 0.005 in size, and is counted as zero.", "The gradient at Ni1, Ni2, Ni3, Ni4, Ni5 and Ni6 is less sure than the known error says. In our repeats of gradients over 0.3 × 10²¹ V/m² that passed our other checks, our DFT code's and VASP's sizes differed by over a quarter at 17 of 48 sites of Ni and 12 of 44 of Ir, against 4% of all others.", "At Cr, Ni1, Ni2, Ni3, Ni4, Ni5 and Ni6, a coarser mesh of k-points may change the gradient by up to a quarter, or by 0.04 × 10²¹ V/m² where it is small.", "Where the asymmetry is near 1, Vzz's sign and axis say little."]}, "run_times": {"this_property": ["Our DFT code, r²SCAN single point with electric field gradients, 2 runs (20 atoms, spin-polarised): 60 s (392 k-points) and 2.6 min (900 k-points) on 16 vCPUs."]}}